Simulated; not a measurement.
{"formula": "Tl2BiSbTe4", "space_group": "P2/m", "property": "refractive index and optical absorption", "method": {"name": "r²SCAN with spin–orbit coupling, by independent particles, without excitons, local fields or phonons", "program": "dft"}, "notes": ["Optical spectrum by independent particles, in the DFT code with r²SCAN and spin–orbit coupling, on the structure that r²SCAN+rVV10 relaxed, without excitons, local fields or phonons. Each transition is smeared by 0.1 eV, which limits how well an onset is placed.", "The remaining notes are on the crystal's structure and ground state.", "Without spin–orbit coupling, the gap in r²SCAN+rVV10 of a compound of Pb, Bi or Po can be far wider than the real one, as it is in PbTe and Bi₂Te₃.", "With spin–orbit coupling a gap in r²SCAN+rVV10 is usually too narrow, so it needn't be nearer the real one than the gap without."], "caution": "Some of these results are doubtful; see the notes after them.", "values": {"refractive_index_at_589_nm": null, "onset_of_direct_absorption_at_1_per_μm_eV": null}, "structure": {"cell": {"a": 7.76, "b": 4.48, "c": 8.24, "beta": 108.25}, "sites": [["Tl", "1a", 0, 0, 0], ["Tl", "1e", 0.5, 0.5, 0], ["Bi", "1f", 0, 0.5, 0.5], ["Sb", "1g", 0.5, 0, 0.5], ["Te", "2m", 0.2461, 0, 0.7246], ["Te", "2n", 0.2642, 0.5, 0.2782]], "relaxed_in": "r²SCAN+rVV10", "starting_structure": "a calculated one from the Materials Project"}, "ground_state": {"method": "r²SCAN+rVV10", "program": "dft", "energy_above_hull_meV_per_atom": 2, "magnetic_order": "none"}, "notes_on_the_results": {"notes": ["Since the spectrum couldn't be moved to HSE06's gap, none of the figures in these notes is given as a value.", "The coupling has inverted r²SCAN's bands, as their symmetry shows, so the gap has closed and opened again. A shift would move such a gap the wrong way. So the spectrum isn't moved to HSE06's gap. r²SCAN's least direct gap is 0.09 eV with the coupling and 0.37 without, and its band gap 0.05 and 0.37.", "Averaged over polarisations, absorption reaches 1 per μm (10⁴ cm⁻¹) at 0.26 eV, which is 0.21 eV above the band gap of 0.05 eV, and 10 per μm at 0.77 eV. At 589 nm (2.10 eV) it is 108 per μm.", "The polarisations' onsets lie close together: their spread, from where one reaches 1 per μm to where all do, is 0.07 eV.", "Up to 7 eV, the mean ε₂, smoothed by 0.1 eV, has a peak of 51 at 1.9 eV.", "With the ions held, the mean permittivity is 43.61 in the static limit, for a long-wave index of 6.60 and a birefringence of 0.499. At 589 nm the mean refractive index is 4.08 (3.89 at 16° from c, 4.16 at 34° from a and 4.20 along b), with a birefringence of 0.305. That photon's energy lies above the direct gap, so the index there is the real part of a complex one, and can change fast with the wavelength. The mean index doesn't rise from 656 nm to 486, where it is 5.59 and 2.59, so it has no Abbe number.", "Sunlight (AM1.5G) offers 69.0 mA/cm² above the band gap of 0.05 eV, of which a film 500 nm thick on a mirror, with no reflection at its front, absorbs 68.7. With only the radiative loss of a perfect absorber with that gap, the film's efficiency would be 0.1%.", "Without the coupling, by the same functional and shift, absorption would reach 1 per μm at 0.83 eV, which is 0.46 eV above its band gap of 0.37 eV; the spread between polarisations would be 0.15 eV; at 589 nm the absorption would be 120 per μm and the index 6.00; the film's efficiency would be 6.7%.", "With the coupling the unshifted direct gap is under 0.15 eV. In this sum one k-point at so narrow a gap stands for its whole cell of the mesh, or is missed, so the absorption near the edge and the permittivity can be out several times over."], "on_the_method": {"known_error": "Our tests don't cover a spectrum that fails its checks."}}, "run_times": {"this_property": ["r²SCAN single point, 2 runs (8 atoms): 5 s (32 k-points) and 12 s (140 k-points) on 4 vCPUs.", "r²SCAN single point with band energies, 3 runs (8 atoms, 96 k-points): from 7 s (bands at 5 k-points) to 22 s (bands at 157 k-points) on 4 vCPUs, summing to 41 s.", "HSE06 single point with band energies (8 atoms, 54 k-points, bands at 2 k-points): 27 s on 16 vCPUs (AMD EPYC).", "r²SCAN+SOC single point with band energies (8 atoms, 54 k-points, with a search for the band edges over many further k-points): 30 s on 16 vCPUs (Intel Xeon).", "r²SCAN+SOC ground state and band symmetries (8 atoms, 96 k-points): 72 s on 16 vCPUs (Intel Xeon).", "r²SCAN+SOC single point with independent-particle optics (8 atoms, 150 k-points, 1,200-point k-mesh for the optics, 214 bands): 3.7 min on 16 vCPUs (AMD EPYC).", "r²SCAN single point with independent-particle optics (8 atoms, 150 k-points, 1,200-point k-mesh for the optics, 107 bands): 62 s on 16 vCPUs (Intel Xeon).", "r²SCAN single point with independent-particle optics (8 atoms, 120 k-points, 60-point k-mesh for the optics, 107 bands, k·p interpolation between the k-points): 1.8 min on 4 vCPUs (Intel Xeon).", "Together these used 2.0 vCPU-hours."]}}